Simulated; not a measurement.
{"formula": "SrNi2BiSb", "space_group": "P2_1/m", "property": "electric field gradients and quadrupole couplings", "method": {"name": "r²SCAN", "program": "our DFT code", "known_error": "In our tests on 74 crystals, 83 quadrupole couplings of various elements lay typically 10% from the measured ones, and within 25% four times in five, though small ones can be far off."}, "notes": ["The gradients are for atoms at rest. Vzz is the tensor's principal value of largest size. A coupling is the size of eQVzz/h, for the isotope's tabulated quadrupole moment Q (Stone, IAEA, INDC(NDS)-0833, 2021, and for Bi arXiv:2503.19488). A site's number counts its element's sites in the structure's order. The gradients are calculated with harder PAW data than usual, which can change the gradients at elements other than Bi by about a tenth.", "Spin–orbit coupling is left out, which can move the gradients at and beside Bi and Sb. In our tests it moved some heavy elements' by next to nothing, and Bi's in Bi₂Se₃ by over half."], "caution": "Some of these results are doubtful; see the notes after them.", "values": {"sites": {"Sr": {"Vzz_1e21_V_per_m2": 1.7, "asymmetry": 0.01, "isotope": "87Sr", "quadrupole_coupling_size_MHz": 12.5, "highest_NQR_line_MHz": 2.09}, "Ni1": {"Vzz_1e21_V_per_m2": -1.95, "asymmetry": 0.07, "isotope": "61Ni", "quadrupole_coupling_size_MHz": 7.65, "highest_NQR_line_MHz": 3.83}, "Ni2": {"Vzz_1e21_V_per_m2": -1.08, "asymmetry": 0.63, "isotope": "61Ni", "quadrupole_coupling_size_MHz": 4.24, "highest_NQR_line_MHz": 2.25}, "Bi": {"Vzz_1e21_V_per_m2": -44.2, "asymmetry": 0.07, "Vzz_axis": "along c", "isotope": "209Bi", "quadrupole_coupling_size_MHz": 451, "highest_NQR_line_MHz": 75.1}, "Sb": {"Vzz_1e21_V_per_m2": 2.7, "asymmetry": 0.93, "isotope": "121Sb", "quadrupole_coupling_size_MHz": 35.5, "highest_NQR_line_MHz": 9.48}}}, "structure": {"cell": {"a": 4.597, "b": 4.568, "c": 10.307, "beta": 90.74}, "sites": [["Sr", "2e", 0.2476, 0.25, 0.2332], ["Ni", "2e", 0.2517, 0.25, 0.6355], ["Ni", "2e", 0.7776, 0.25, 0.0001], ["Bi", "2e", 0.7497, 0.25, 0.5005], ["Sb", "2e", 0.2644, 0.25, 0.8807]], "relaxed_in": "r²SCAN", "starting_structure": "a calculated one, made by putting other elements into a structure from the Materials Project or the Crystallography Open Database and relaxing it with the learned potential PET-OMat"}, "ground_state": {"method": "r²SCAN", "program": "our DFT code", "energy_above_hull_meV_per_atom": 60, "magnetic_order": "none"}, "notes_on_the_results": {"notes": ["By Löwdin's projections, Bi's p orbital along the axis of Vzz holds 1.31 electrons, and the two across it 1.06 each on average. These counts move charge from anions to cations, so they compare only between sites with like neighbours, and to about 0.03 electron. In our tests such counts followed large changes of a gradient, but not always those of about 10%.", "The gradient at Ni1 and Ni2 is less sure than the known error says. In our repeats of gradients over 0.3 × 10²¹ V/m² that passed our other checks, our DFT code's and VASP's sizes differed by over a quarter at 17 of 48 sites of Ni and 12 of 44 of Ir, against 4% of all others.", "At Sr, Ni1, Ni2 and Sb, a coarser mesh of k-points may change the gradient by up to a quarter, or by 0.04 × 10²¹ V/m² where it is small.", "Where the asymmetry is near 1, Vzz's sign and axis say little."]}, "run_times": {"this_property": ["Our DFT code, r²SCAN single point with electric field gradients, 2 runs (10 atoms, 800 eV cutoff): 1.7 min (880 k-points) and 3.1 min (1,890 k-points) on 16 vCPUs (AMD EPYC).", "Our DFT code, r²SCAN single point (10 atoms, 432 k-points): 24 s on 16 vCPUs (AMD EPYC).", "Together these used 83 vCPU-minutes."]}}